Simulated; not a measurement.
{"formula": "SrP3", "space_group": "C2/m", "property": "phonon-limited electrical resistivity", "method": {"name": "An attempt at harmonic phonons and their coupling to the electrons by linear response in r²SCAN, without spin–orbit coupling", "program": "dft", "known_error": "In our tests it gave 0.35 to 1.6 times the measured resistivities of 37 compounds, and typically 0.85 times."}, "notes": ["The remaining notes are on the crystal's structure and ground state.", "The measured crystal that matches it was made under high pressure, and may be only metastable at normal pressure."], "caution": "The crystal's structure or ground state is in some doubt; see the notes after the results.", "structure": {"cell": {"a": 9.199, "b": 7.343, "c": 5.747, "beta": 113.31}, "sites": [["Sr", "4i", 0.1624, 0, 0.3546], ["P", "4i", 0.4874, 0, 0.1884], ["P", "8j", 0.1406, 0.2463, 0.8215]], "relaxed_in": "r²SCAN", "starting_structure": "a measured one from the Crystallography Open Database"}, "values": {"resistivity_300K_microohm_cm": null}, "ground_state": {"method": "r²SCAN", "program": "dft", "energy_above_hull_meV_per_atom": 0, "magnetic_order": "none"}, "notes_on_the_results": {"notes": ["No value is given. On its mesh of k-points, and without spin–orbit coupling, r²SCAN gives it a gap of about 0.3 eV, so the linear response wasn't started. The crystal may be a semiconductor, or a semimetal whose small pockets that mesh misses.", "The remaining notes are on the crystal's structure and ground state.", "The ground state's bands, in r²SCAN, touch or overlap only slightly, and that functional can close a real gap."]}, "run_times": {"this_property": ["r²SCAN single point, 2 runs (8 atoms): 4 s (48 k-points) and 17 s (245 k-points) on 4 vCPUs (Intel Xeon).", "r²SCAN relaxation (8 atoms, 5×5×5 k-mesh, 2 steps): 7 s on 16 vCPUs (Intel Xeon).", "Together these used 3.3 vCPU-minutes."]}}